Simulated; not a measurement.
{"formula": "Zr2NiSiP", "space_group": "P6_3/mmc", "property": "orbital make-up of the electronic states", "method": {"name": "r²SCAN, with Löwdin's projections of the states", "program": "our DFT code", "known_error": "In our tests on 61 crystals, our DFT code and VASP agreed within 0.05 eV on a centre and 1 point on a share nine times in ten, but another choice of orbitals often changes a share by 10 to 60% of itself, and typically moves a centre by 0.1 eV, or by 0.3 for an early metal's d and 0.7 for a metal's p."}, "notes": ["Our DFT code projects the states on free atoms' orbitals, made orthogonal by Löwdin's method, and our own script averages over energy, so counts and shares are approximate.", "A shell's centre is the mean energy of the middle 80% of its filled states, over all its element's atoms, and its marks are the means around their 10% and 90% points. Its count includes its share of the bonds, so a formally empty shell has one too.", "Energies are from the Fermi level, and states are counted down to −12 eV, or −17 for Zr 4d, Si 3p and P 3p. A shell may have gaps between its marks, so its centre is a mean and needn't be a level. Weight in a distant band can pull a mark far out, and the centre too.", "Densities of states are of both spins, and are converged to about 5%, except beside narrow peaks and in dips. Those at the Fermi level are averaged over about 0.1 eV, so beside a steep edge they take in its tail.", "The rest of the states lies in shells that aren't named, such as most elements' outer s, or in no orbital, as between the atoms. Most metals' empty p shells aren't projected on, so their neighbours' counts and shares take in part of that weight."], "structure": {"cell": {"a": 3.853, "c": 12.909}, "sites": [["Zr", "4f", "1/3", "2/3", 0.6116], ["Ni", "2b", 0, 0, 0.25], ["Si", "2c", "1/3", "2/3", 0.25], ["P", "2a", 0, 0, 0]], "relaxed_in": "r²SCAN", "starting_structure": "a calculated one, made by putting other elements into a structure from the Materials Project or the Crystallography Open Database and relaxing it with the learned potential PET-OMat"}, "values": {"filled_shells": {"Zr 4d": {"electrons_per_atom": 3.1, "centre_eV": -2.56, "lower_mark_eV": null, "upper_mark_eV": -0.3}, "Ni 3d": {"electrons_per_atom": 8.9, "centre_eV": -1.97, "lower_mark_eV": -3.6, "upper_mark_eV": -0.6}, "Si 3p": {"electrons_per_atom": 3.2, "centre_eV": -3.04, "lower_mark_eV": -5.1, "upper_mark_eV": -0.5}, "P 3p": {"electrons_per_atom": 3.8, "centre_eV": -3.63, "lower_mark_eV": -4.9, "upper_mark_eV": -1.9}}, "states_at_the_fermi_level_per_eV_per_atom": 0.5, "mean_states_per_eV_per_atom_in_ranges_from_the_fermi_level": {"−1.5 to 0 eV": 0.84, "−0.3 to 0 eV": 0.78, "0 to 0.3 eV": 0.37, "0 to 1.5 eV": 0.31}, "shares_at_the_fermi_level_percent": {"Zr 4d": 61, "Ni 3d": 20, "Si 3p": 8, "P 3p": 4, "the rest": 7}, "states_at_the_fermi_level_per_eV_per_atom_of_its_element": {"Zr 4d": 0.76, "Ni 3d": 0.5, "Si 3p": 0.2, "P 3p": 0.11}}, "ground_state": {"method": "r²SCAN", "program": "our DFT code", "energy_above_hull_meV_per_atom": 18, "magnetic_order": "none"}, "notes_on_the_results": {"notes": ["Part of Zr 4d lies far down, among the s bands, which pull its lower mark down to −6.8 eV, so that isn't given as a value.", "Within 1.5 eV of the Fermi level the density of states, per eV and atom and averaged over about 0.1 eV, is highest (1.38) at −0.55 eV. It stays above half of that from −0.78 to −0.08 eV. Within 1.5 eV of the Fermi level it is lowest (0.13) at +0.70 eV."]}, "run_times": {"this_property": ["Our DFT code, r²SCAN single point with density of states (10 atoms, 363 k-points, 2,000-point k-mesh for the density of states): 11 s on 16 vCPUs (AMD EPYC)."]}}